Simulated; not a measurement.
{"formula": "Ca2ZrPt7P3", "space_group": "I-4m2", "property": "relaxed structure and formation energy", "method": {"name": "r²SCAN", "program": "our DFT code", "known_error": "On compounds other than oxides and halides in our tests, it missed measured formation enthalpies by 0.06 eV per atom and volumes by 1.6% on average. Its competing phases and elements may have used any of our builds. Put on one zero, their energies agreed within 0.13 meV per atom in nine of ten, but about one magnetic run in fifty ended in another state."}, "notes": ["A learned potential took the relaxation's first steps, and DFT finished it. No distortion of lower symmetry was looked for, except any that an order of spins or orbitals brings, so the crystal may be unstable against one.", "The values with spin–orbit coupling rest on a further run, with no atom moved. All the others leave it out. In our tests on six compounds, our DFT code and VASP differed by 0.01 eV per atom on average in the coupling's effect on the formation energy.", "The hull is built from a list of measured and predicted phases of these elements, in the same method. Most of those were relaxed by a learned potential and then loosely by DFT, which in a few left the potential's cell as it was.", "In our tests the cohesive energies of 22 transition metals missed by 0.4 eV per atom on average, and a compound carries its elements' errors in proportion.", "The states at the Fermi level are averaged over about 0.1 eV.", "A label such as Pt1 counts that element's sites, in the structure's order.", "Our list of phases has no other structure of this formula, so none was compared."], "values": {"formation_energy_eV_per_atom": -1.119, "energy_above_hull_meV_per_atom": 0, "cohesive_energy_eV_per_atom": 5.72, "band_gap_eV": 0.0, "states_at_fermi_level_per_eV_per_atom": 0.33, "unenhanced_sommerfeld_coefficient_mJ_per_K2_per_mol_of_atoms": 0.77, "density_g_per_cm3": 12.06, "volume_Å3_per_atom": 17.26, "magnetic_order": "none", "formation_energy_with_spin_orbit_eV_per_atom": -1.088, "band_gap_with_spin_orbit_eV": 0.0, "states_at_fermi_level_with_spin_orbit_per_eV_per_atom": 0.35, "dimensions_of_bonding": 3, "is_polar": false, "nearest_neighbours_Å": {"Pt–P": 2.29, "Pt–Pt": 2.85, "Zr–Pt": 2.85, "Ca–P": 3.02}, "neighbours": {"Ca": "6 P (2 at 3.02 and 4 at 3.11 Å) and 4 Pt at 3.07 Å [CaP₆ trigonal prism]", "Zr": "12 Pt (4 at 2.85 and 8 at 2.87 Å) [cuboctahedron]", "Pt1": "8 Pt (4 at 2.85 and 4 at 2.87 Å) and 4 Zr at 2.87 Å [cuboctahedron]", "Pt2": "3 P (1 at 2.29 and 2 at 2.33 Å) [PtP₃ trigonal plane]", "Pt3 and Pt4": "2 P at 2.44 to 2.45 Å (111 to 113° apart), 2 Zr at 2.85 to 2.87 Å and 6 Pt at 2.85 to 2.87 Å", "P1": "4 Pt at 2.33 Å and 4 Ca at 3.02 Å", "P2": "5 Pt (1 at 2.29, 2 at 2.44 and 2 at 2.45 Å) and 4 Ca at 3.11 Å"}, "lowest_mixture_of_other_formulas": [{"formula": "ZrPt3", "space_group": "P6_3/mmc", "share_of_atoms": 0.308, "formation_energy_eV_per_atom": -1.119, "structure_is_from": "the Materials Project"}, {"formula": "CaPt3P", "space_group": "P4/nmm", "share_of_atoms": 0.269, "formation_energy_eV_per_atom": -0.967, "structure_is_by_analogy": true}, {"formula": "CaPtP", "space_group": "Pmc2_1", "share_of_atoms": 0.254, "formation_energy_eV_per_atom": -1.29, "structure_is_from": "the Materials Project"}, {"formula": "CaPt4P6", "space_group": "C2/c", "share_of_atoms": 0.169, "formation_energy_eV_per_atom": -0.937, "structure_is_by_analogy": true}], "energy_above_that_mixture_meV_per_atom": -29}, "structure": {"cell": {"a": 4.058, "c": 27.242}, "sites": [["Ca", "4e", 0, 0, 0.1681], ["Zr", "2a", 0, 0, 0], ["Pt", "2b", 0, 0, 0.5], ["Pt", "4e", 0, 0, 0.2919], ["Pt", "4f", 0, 0.5, 0.0732], ["Pt", "4f", 0, 0.5, 0.5743], ["P", "2c", 0, 0.5, 0.25], ["P", "4e", 0, 0, 0.3761]], "relaxed_in": "r²SCAN", "before_relaxation": {"source": "a guess, made by putting other elements into another crystal's structure, and relaxing or resizing it with learned potentials", "space_group": "I-4m2", "cell": {"a": 4.112, "c": 26.809}, "sites": [["Ca", "4e", 0, 0, 0.1671], ["Zr", "2a", 0, 0, 0], ["Pt", "2b", 0, 0, 0.5], ["Pt", "4e", 0, 0, 0.2908], ["Pt", "4f", 0, 0.5, 0.0742], ["Pt", "4f", 0, 0.5, 0.5756], ["P", "2c", 0, 0.5, 0.25], ["P", "4e", 0, 0, 0.3768]]}}, "notes_on_the_results": {"notes": ["Through its 6 P, Ca shares faces with 2 Ca, edges with 2 Ca and 9 Pt, and corners with 8 Ca (Ca–P–Ca 123 to 135°) and 10 Pt. Through its 3 P, Pt2 shares edges with 5 Ca, and corners with 2 Ca and 10 Pt (Pt–P–Pt 104 to 124°). Through their 2 P, Pt3 and Pt4 each share edges with 2 Ca, and corners with 4 Ca and 8 Pt (Pt–P–Pt 72 to 124°). That count leaves out Zr.", "The formation energy is relative to fcc Ca, ω-Zr (lower in r²SCAN than its usual form), fcc Pt and black P (measured enthalpies usually start from red P or else from white P, which lies higher).", "The relaxed crystal is itself among the listed phases, one built by analogy with a form of Ca₂ScPt₇P₃.", "No lower state came from starting with parallel spins."]}, "run_times": {"relaxation_and_ground_state": ["The learned potential PET-MAD, first guess at the structure, which DFT may not use (13 atoms): 8 s on 4 vCPUs (AMD EPYC).", "Our DFT code, r²SCAN single point, 5 runs (13 atoms): from 15 s (144 k-points, light settings) to 27 s (400 k-points) on 4 vCPUs (AMD EPYC), summing to 1.8 min.", "Our DFT code, r²SCAN relaxation, 2 runs (13 atoms): 12 s (243 k-points, 6 steps) and 15 s (400 k-points, 4 steps) on 16 vCPUs (AMD EPYC).", "Our DFT code, r²SCAN single point with band energies (13 atoms, 200 k-points, bands at 106 k-points): 17 s on 16 vCPUs (AMD EPYC).", "Our DFT code, r²SCAN single point with density of states (13 atoms, 147 k-points, 1,176-point k-mesh for the density of states): 16 s on 16 vCPUs (AMD EPYC).", "Our DFT code, r²SCAN+SOC single point with density of states (13 atoms, 147 k-points, 1,176-point k-mesh for the density of states): 49 s on 16 vCPUs (AMD EPYC).", "Together these used 37 vCPU-minutes."]}}